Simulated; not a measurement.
{"formula": "CsPbI3", "space_group": "Pnma", "property": "relaxed structure and ground state", "method": {"name": "vdW-DF-cx", "program": "VASP 6.6.1", "in_general": "The crystal is relaxed with density functional theory in VASP, a plane-wave PAW code, using vdW-DF-cx, a nonlocal van der Waals functional, with spin. DFT starts from a learned potential's guess (PET-MAD or PET-OMat) where that lies near the starting structure, and from the starting structure too where the guess goes far. A few collinear magnetic orders are tried wherever a moment survives, and the relaxation keeps the starting symmetry unless such an order lowers it. All this is at 0 K, for perfectly ordered crystals, without zero-point energy, spin–orbit coupling or a Hubbard U. VASP gives the energies, forces and stresses, and our own optimiser moves the atoms and the cell, with the stress corrected for the finite cutoff.", "caveats": ["Spin–orbit coupling, which is left out, may narrow this gap. In our tests on 186 insulators with lead, pooled over methods from PBE and r²SCAN to hybrids and G₀W₀, it took 0.3 eV off the gap in the median, and up to 1.4.", "Two forms have this group. This is the black perovskite, and the yellow form is calculated apart."]}, "values": {"volume_Å3_per_atom": 46.32, "density_g_per_cm3": 5.17, "formation_energy_eV_per_atom": -1.019, "band_gap_eV": 1.75, "least_direct_gap_eV": 1.75, "magnetic_order": "none"}, "structure": {"cell": {"a": 9.064, "b": 12.463, "c": 8.2}, "sites": [["Cs", "4c", 0.0926, 0.25, 0.4577], ["Pb", "4a", 0, 0, 0], ["I", "4c", 0.4986, 0.25, 0.5815], ["I", "8d", 0.1886, 0.5389, 0.6758]], "relaxed_in": "vdW-DF-cx", "starting_structure": "a measured one from the Crystallography Open Database", "before_relaxation": {"space_group": "Pnma", "cell": {"a": 8.864, "b": 12.484, "c": 8.578}, "sites": [["Cs", "4c", 0.0616, 0.25, 0.4799], ["Pb", "4a", 0, 0, 0], ["I", "4c", 0.497, 0.25, 0.5646], ["I", "8d", 0.1987, 0.5327, 0.6955]]}}, "measured": ["Measured at 295 K: a = 8.864 Å, b = 12.484 Å and c = 8.578 Å (Straus et al., Journal of the American Chemical Society, 2019; COD 4127359). The relaxed volume is 2.4% smaller. In the measured cell, the relaxed fractional coordinates put the farthest atom 0.33 Å from its measured place."], "notes_on_the_results": {"notes": ["Relaxed CsPbI₃: space group Pnma, 20 atoms in the primitive cell, 46.32 Å³ per atom, 5.17 g/cm³", "Neighbours: Cs has 9 I at 3.82 to 4.50 Å. Pb has 6 I (2 at 3.19, 2 at 3.20 and 2 at 3.21 Å) [PbI₆ octahedron, angles 86 to 94°]. I1 has 2 Pb at 3.19 Å (156° apart) and 3 Cs (1 at 3.82, 1 at 3.87 and 1 at 4.50 Å). I2 has 2 Pb at 3.20 and 3.21 Å (145° apart) and 3 Cs (1 at 3.82, 1 at 4.03 and 1 at 4.11 Å).", "DFT ends in this structure both from the starting structure and from a learned potential's guess.", "Formation energy: −1.019 eV per atom, from bcc Cs (space group Im-3m), fcc Pb (space group Fm-3m) and solid I₂ (space group Cmce).", "Magnetism: no moments survive from a start with parallel spins.", "Band gap (vdW-DF-cx): 1.75 eV, direct, at Γ. Spin–orbit coupling, which is left out, may narrow this gap. In our tests on 186 insulators with lead, pooled over methods from PBE and r²SCAN to hybrids and G₀W₀, it took 0.3 eV off the gap in the median, and up to 1.4."]}, "run_times": {"this_calculation": ["VASP, vdW-DF-cx single point, 2 runs (20 atoms, 8 k-points, spin-polarised, light settings): 96 s to 2.3 min each on 32 vCPUs (AMD EPYC).", "The learned potential PET-OMat, finite-difference Hessian to precondition DFT's relaxation, 3 runs (20 atoms): 8 s each on 4 vCPUs (Intel Xeon), summing to 24 s.", "VASP, vdW-DF-cx relaxation, 3 runs (20 atoms): from 8.6 min (4 k-points, 6 steps) to 9.9 min (24 k-points, 3 steps) on 32 vCPUs (AMD EPYC), summing to 27 min.", "VASP, vdW-DF-cx single point with band energies (20 atoms, 18 k-points, bands at 51 k-points): 9.8 min on 32 vCPUs (AMD EPYC).", "Together these used 22 vCPU-hours."]}}